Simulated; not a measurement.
{"reaction": "Zr(NMe2)3 → Zr(NMe2)2 + NMe2", "what": "Loss of NMe2 from tris(dimethylamido)zirconium as a radical, in the gas", "ligands": {"NMe2": "dimethylamido"}, "about": "Each species is calculated as one uncharged molecule in vacuum, in its lowest form found, whatever its form in a real solid, liquid or vapour. Molecules are chosen to fill series, and some have never been made.", "series": ["Loss of NMe2 from M(NMe2)3 as a radical, in the gas", "Loss of X from ZrX3 as a radical, in the gas", "Loss of NMe2 from Zr(NMe2)ₙ as a radical, in the gas"], "method": {"program": "The DFT code, in Gaussian basis sets, with all electrons and scalar relativity (X2C).", "structures": "Shapes, conformers and spins were searched with the learned potential OrbMol-v2. The lowest few of each spin were then relaxed in PBE0-D3(BJ), which also gave the harmonic vibrations. That used x2c-TZVPPall on C and H, and the energies' basis on other atoms.", "energies": "Single points on those structures, each with a search for lower electronic states, in x2c-TZVPPall (quadruple zeta from K on) with added diffuse functions, and with no counterpoise correction. Open shells are unrestricted, and so is a singlet where that lowers it. Each species has the spin that is lowest in ωB97M-V, which is the main method. ωB97M(2) is a double hybrid. Its second-order term can fail badly for a partly filled d shell, above all in the first row.", "CCSD(T)": "On restricted Hartree–Fock orbitals, in x2c-TZVPPall, plus MP2's change on going to x2c-QZVPPall with added diffuse functions. Hf to Hg instead have cc-pwCVTZ-PP and cc-pwCVQZ-PP, with core potentials. The valence is correlated, with any shells just under it, and the rest is frozen. It isn't extrapolated to a complete basis.", "thermal_terms": "An ideal gas at 1 bar, of rigid rotors with PBE0-D3(BJ)'s unscaled harmonic vibrations. The entropy of modes under about 100 cm⁻¹ is damped by Grimme's formula. Only one conformer counts, so entropies and free energies of floppy molecules are rough. All the methods share these terms, and the spin–orbit shift.", "charges_and_bond_orders": "Intrinsic charges and spin populations come from the DFT code's own form of intrinsic atomic orbitals, and bond orders are Wiberg–Mayer indices in similar orbitals.", "spin_orbit_coupling": "Its shift is that of self-consistent two-component PBE0, in a triple-zeta basis with spin–orbit core potentials on heavy atoms. A light degenerate radical has its first-order lowering instead, and a free F, Cl or Br atom has its hydride's shift plus that lowering (an atom's from the DFT code's built-in PBE atom)."}, "check_against_measurements": "This reaction counts as unchecked, as the check had too few cases like it. On 30 measured transition metals' bond enthalpies (nearly all to F, Cl or methyl, and none of them to Zr or Hf), ωB97M-V is off by a mean of 18 kJ/mol (4.8%), and passes the marks that were set beforehand.", "check_of_the_search": "Of 139 random reactions that were searched again, with 2.5 times the effort and other random starts, 0 of 263 species and 2 of 32 saddles came out over 4 kJ/mol lower. The largest fall in a barrier was 41 kJ/mol (13%). The reaction enthalpies moved by a mean of 0.1 kJ/mol (0.04%). That leaves out 1 whose repeat hadn't ended.", "doubts": ["Some of these results are doubtful; see the notes after them."], "products_less_reactants": {"enthalpy_at_298_K_kJ_per_mol": {"ωB97M-V": 373.7, "PBE0-D3(BJ)": 370.0, "r²SCAN-D4": 360.2, "ωB97M(2)": 385.2, "CCSD(T)": 377.3}, "agreement": "The 5 values agree on its sign. They span 25 kJ/mol, or 7% of ωB97M-V's.", "its_parts_kJ_per_mol": {"ωB97M-V electronic energy": 385.2, "spin–orbit shift": -0.6, "PBE0-D3(BJ) zero-point energy": -11.7, "heating to 298 K": 0.8}, "PBE0-D3(BJ)_entropy_at_298_K_J_per_mol_K": 175, "ωB97M-V_Gibbs_energy_at_1_bar_kJ_per_mol": {"298 K": 322, "500 K": 285, "700 K": 249}, "D3(BJ)_dispersion's_part_of_PBE0's_value_kJ_per_mol": 16.5}, "the_broken_bond_in_PBE0-D3(BJ)": {"ligand": "NMe2", "distances_Å": {"Zr–N": 2.038}, "bond_order": 1.01, "relaxed_force_constant_N_per_m": 280, "ligand's_intrinsic_charge_e": -0.32, "ligand's_Bader_charge_e": -0.61, "electronic_energy_to_part_the_unrelaxed_fragments_kJ_per_mol": 396, "their_relaxation_afterwards_kJ_per_mol": {"the rest": -14, "the ligand": -2}}, "ceilings_on_the_rate": {"method": "A rough ceiling, as no path was searched: the equilibrium constant, times the rate at which the two products would rejoin if every collision of hard spheres 5 Å across did so, and at most kT/h. A barrier to rejoining, a change of spin or the need to line up makes the real rate lower, perhaps by powers of ten. It's the forward rate alone, in the high-pressure limit, so a small molecule at a reactor's pressure can be far slower, and a surface far faster. The rates aren't checked against measurements, and an error of 10 kJ/mol changes one 8-fold at 300 °C. The methods share their entropies, whose error can be tenfold too, and isn't in the spread.", "200 °C": {"log10_of_the_rate_per_s": {"ωB97M-V": -22.2, "PBE0-D3(BJ)": -21.8, "r²SCAN-D4": -20.7, "ωB97M(2)": -23.4, "CCSD(T)": -22.6}, "spread_across_methods_in_powers_of_ten": 2.8, "in_ωB97M-V": {"set_by": "the products' parting", "ΔH_kJ_per_mol": 372, "log10_of_the_prefactor_of_exp(−ΔH/RT)_per_s": 18.9}}, "300 °C": {"log10_of_the_rate_per_s": {"ωB97M-V": -15.0, "PBE0-D3(BJ)": -14.6, "r²SCAN-D4": -13.8, "ωB97M(2)": -16.0, "CCSD(T)": -15.3}, "spread_across_methods_in_powers_of_ten": 2.3, "in_ωB97M-V": {"set_by": "the products' parting", "ΔH_kJ_per_mol": 371, "log10_of_the_prefactor_of_exp(−ΔH/RT)_per_s": 18.8}}, "400 °C": {"log10_of_the_rate_per_s": {"ωB97M-V": -9.9, "PBE0-D3(BJ)": -9.7, "r²SCAN-D4": -8.9, "ωB97M(2)": -10.8, "CCSD(T)": -10.2}, "spread_across_methods_in_powers_of_ten": 1.9, "in_ωB97M-V": {"set_by": "the products' parting", "ΔH_kJ_per_mol": 370, "log10_of_the_prefactor_of_exp(−ΔH/RT)_per_s": 18.7}}}, "species": [{"species": "Zr(NMe2)3", "name": "tris(dimethylamido)zirconium", "formula": "C6H18N3Zr", "spin": "doublet", "⟨S²⟩_in_ωB97M-V": 0.752, "starts_relaxed": {"by the learned potential": 32, "by DFT, until clearly higher": 1}, "in_PBE0-D3(BJ)": {"bonds_to_the_centre": [{"ligand": "NMe2", "count": 3, "distances_Å": {"Zr–N": 2.038}, "bond_order": 1.01, "relaxed_force_constant_N_per_m": 280, "ligand's_intrinsic_charge_e": -0.32}], "angles_degrees": {"N–Zr–N": [120]}, "centre's_charge_e": {"intrinsic": 0.97, "Bader": 1.82}, "centre's_intrinsic_spin_population": 1.06, "dipole_moment_D": 0.15, "highest_filled_level_eV": -3.89, "orbital_gap_eV": 3.01, "zero_point_energy_kJ_per_mol": 639.4, "entropy_at_298_K_J_per_mol_K": 526, "strongest_harmonic_infrared_bands_[cm⁻¹,km/mol]": [[549, 135], [982, 383], [1288, 153], [2968, 727], [3006, 228]], "atoms_Å": "Zr 0.000 0.000 0.000; C 1.768 2.464 -0.883; N 0.737 1.900 -0.054; C 0.171 2.877 0.843; H 2.158 1.722 -1.584; H 1.389 3.305 -1.481; H 2.613 2.841 -0.289; H 0.935 3.313 1.503; H -0.584 2.424 1.495; H -0.311 3.705 0.303; C -2.217 -1.719 1.071; N -1.838 -0.353 0.808; C -2.877 0.574 1.168; H -1.401 -2.409 0.830; H -3.095 -2.025 0.484; H -2.457 -1.877 2.132; H -3.108 0.536 2.243; H -2.591 1.600 0.924; H -3.810 0.362 0.627; C 2.380 -1.300 -1.291; N 0.989 -1.499 -0.965; C 0.509 -2.780 -1.409; H 2.557 -1.315 -2.376; H 3.017 -2.074 -0.840; H 2.740 -0.338 -0.911; H -0.555 -2.899 -1.192; H 0.632 -2.901 -2.495; H 1.046 -3.610 -0.926"}}, {"species": "Zr(NMe2)2", "name": "bis(dimethylamido)zirconium", "formula": "C4H12N2Zr", "spin": "singlet", "⟨S²⟩_in_ωB97M-V": 0.5, "spins_tried": ["singlet", "triplet"], "electronic_energies_of_other_low_spins_over_this_one_kJ_per_mol": {"triplet": {"ωB97M-V": 14.1, "PBE0-D3(BJ)": -0.5, "r²SCAN-D4": -2.6, "ωB97M(2)": 5.2}}, "starts_relaxed": {"by the learned potential": 66, "by DFT, until clearly higher": 2}, "in_PBE0-D3(BJ)": {"bonds_to_the_centre": [{"ligand": "NMe2", "count": 2, "distances_Å": {"Zr–N": 2.0}, "bond_order": 1.11, "relaxed_force_constant_N_per_m": 312, "ligand's_intrinsic_charge_e": -0.26}], "angles_degrees": {"N–Zr–N": [126]}, "centre's_charge_e": {"intrinsic": 0.53, "Bader": 1.2}, "centre's_intrinsic_spin_population": -0.06, "dipole_moment_D": 0.84, "highest_filled_level_eV": -4.07, "orbital_gap_eV": 3.02, "zero_point_energy_kJ_per_mol": 425.0, "entropy_at_298_K_J_per_mol_K": 422, "strongest_harmonic_infrared_bands_[cm⁻¹,km/mol]": [[959, 189], [1295, 91], [2978, 257], [3009, 217], [3022, 100]], "atoms_Å": "Zr 0.000 0.000 0.000; C -1.814 2.615 -0.349; N -1.467 1.343 0.216; C -2.402 0.874 1.212; H -1.857 3.400 0.418; H -2.794 2.584 -0.845; H -1.071 2.913 -1.092; H -3.410 0.733 0.801; H -2.471 1.554 2.070; H -2.088 -0.106 1.612; C 2.027 1.115 -2.213; N 1.554 0.163 -1.249; C 2.399 -1.000 -1.117; H 3.026 1.492 -1.953; H 2.092 0.675 -3.218; H 1.349 1.969 -2.264; H 1.989 -1.698 -0.366; H 2.478 -1.565 -2.056; H 3.412 -0.742 -0.783"}}, {"species": "NMe2", "name": "dimethylaminyl radical", "formula": "C2H6N", "smiles": "C[N]C", "spin": "doublet", "⟨S²⟩_in_ωB97M-V": 0.754}], "notes_on_the_results": {"doubts": ["In ωB97M-V, Zr(NMe2)2 is a mixture of spins (⟨S²⟩ is 0.50, against 0.00 for a pure singlet), and its energy isn't corrected for that.", "The methods disagree on the spin of Zr(NMe2)2: the triplet is lower in r²SCAN-D4. Every value is for the singlet."]}, "run_times": ["search over shapes, conformers and spins, with the learned potential OrbMol-v2, 3 runs (9 to 28 atoms): 11 to 209 s each on 4 vCPUs (AMD EPYC).", "PBE0-D3(BJ) relaxations and vibrations, in the DFT code (28 atoms): 262 s on 16 vCPUs (AMD EPYC).", "single points in four functionals, with PBE0's charges and bond orders, in the DFT code (28 atoms): 202 s on 16 vCPUs (AMD EPYC).", "PBE0-D3(BJ) relaxations and vibrations, in the DFT code (19 atoms): 1,122 s on 8 vCPUs (AMD EPYC).", "single points in four functionals, with PBE0's charges and bond orders, in the DFT code, 2 runs (19 atoms): 472 to 691 s each on 8 vCPUs (AMD EPYC).", "PBE0-D3(BJ) relaxations and vibrations, in the DFT code (9 atoms): 16 s on 4 vCPUs (AMD EPYC).", "single points in four functionals, with PBE0's charges and bond orders, in the DFT code (9 atoms): 31 s on 4 vCPUs (AMD EPYC).", "PBE0 single points without and with spin–orbit coupling, in the DFT code, 2 runs (19 to 28 atoms): 133 to 212 s each on 8 vCPUs (AMD EPYC, Intel Xeon).", "CCSD(T) in a triple-zeta basis, and MP2 in a quadruple-zeta one, in the DFT code (28 atoms): 113 s on one H200.", "CCSD(T) in a triple-zeta basis, and MP2 in a quadruple-zeta one, in the DFT code (19 atoms): 644 s on 16 vCPUs (AMD EPYC).", "PBE0 single points without and with spin–orbit coupling, in the DFT code (9 atoms): 23 s on 4 vCPUs (AMD EPYC).", "CCSD(T) in a triple-zeta basis, and MP2 in a quadruple-zeta one, in the DFT code (9 atoms): 28 s on 8 vCPUs (AMD EPYC).", "PBE0-D3(BJ) single points of the two unrelaxed fragments, in the DFT code (19 atoms): 87 s on 8 vCPUs (AMD EPYC)."]}